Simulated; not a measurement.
{"material": "amorphous Zr₀.₉Al₀.₁O₁.₉₅ on monolayer WSe₂", "family": "amorphous insulators on monolayer channels", "design": {"channel": "WSe2", "host": "Zr", "guest": "Al", "share": 0.1, "nitrogen": 0}, "what": "one cell of amorphous Zr₀.₉Al₀.₁O₁.₉₅", "formula": "Al4Zr31O68", "method": "Quenched from the melt with the learned potential PET-MAD, which also gave the vibrations, and relaxed with its cell in r²SCAN (our DFT code). The gap with vibrations is from one snapshot, so its difference from the gap at rest is noisy. A gap is at Γ. It passes over one filled level for every 20 anions, and up to as many empty ones that are spread over fewer than ten atoms. The optical permittivity is from r²SCAN in VASP.", "check_against_measurements": {"summary": "This method failed its check, against 20 barriers for holes by photoemission on MoS₂ and WS₂ of one or more layers. A change of insulator was 1.31 eV off (root mean square), where 0.5 was allowed and predicting no change gives 1.28. The values were 1.0 eV off, and the worst, one each of TiO₂ and ZnO, 2.5 eV. Three changes of channel on silica were 0.95 eV off, against 0.57. Six conduction edges by internal photoemission were from 0.4 eV too low to 1.4 eV too high. These figures are from before hydrogen was tethered to the anions in the melt. The channel's gap, which the barrier for electrons subtracts, is unchecked, as are the density, the permittivity and the bonds.", "properties": {}}, "caveats": ["By our own rule, a cell is partly crystallised if its cations' strongest Bragg peak is over half a perfect crystal's. Glassy ones have 0.15 to 0.4 of it, and some lie between.", "The hybrid's gaps of these glasses can miss those of real films by about 2 eV either way. Silica's is 9.9 eV against a measured 8.9 (Afanas'ev and Stesmans, 2000)."], "quench_ps": 13.8, "partly_crystallised": false, "density_g_cm3": 5.123, "optical_permittivity_zz": 4.375, "gap_ev": {"r2scan": 4.307, "hse06": 5.396, "dielectric_dependent_pbe0": 5.959, "dielectric_dependent_pbe0_with_vibrations": 5.606}, "cations": {"Al": {"anions_around": 4.5, "median_bond_angstrom": 1.808}, "Zr": {"anions_around": 6.613, "median_bond_angstrom": 2.136}}, "largest_force_left_ev_angstrom": 0.035, "structure_from_learned_potential": {"lattice_angstrom": [[10.936, 0.0, 0.0], [0.0, 10.936, 0.0], [0.0, 0.0, 10.936]], "sites_fractional": [["Al", 0.0109, 0.9967, 0.4816], ["Zr", 0.5717, 0.6148, 0.2906], ["O", 0.7188, 0.5715, 0.5465], ["O", 0.6556, 0.7896, 0.624], ["O", 0.992, 0.4857, 0.9573], ["O", 0.2594, 0.1088, 0.7477], ["O", 0.9761, 0.02, 0.9638], ["Zr", 0.3156, 0.9105, 0.1051], ["O", 0.9441, 0.2143, 0.1112], ["O", 0.7827, 0.9424, 0.8571], ["Al", 0.2212, 0.0942, 0.3517], ["O", 0.5223, 0.4651, 0.4154], ["Zr", 0.8001, 0.7497, 0.5095], ["O", 0.4634, 0.5525, 0.9102], ["Zr", 0.0462, 0.5459, 0.3351], ["Zr", 0.6091, 0.6133, 0.6944], ["Zr", 0.0257, 0.0327, 0.1559], ["O", 0.3659, 0.5605, 0.299], ["O", 0.2418, 0.7805, 0.684], ["O", 0.9321, 0.1322, 0.5258], ["Zr", 0.4627, 0.8813, 0.3696], ["O", 0.776, 0.3013, 0.6032], ["Zr", 0.7565, 0.0916, 0.4591], ["O", 0.9159, 0.7644, 0.6823], ["O", 0.7225, 0.4826, 0.2913], ["Zr", 0.0796, 0.7041, 0.6028], ["O", 0.8917, 0.7561, 0.0039], ["O", 0.068, 0.0243, 0.3363], ["O", 0.5712, 0.4162, 0.6911], ["O", 0.607, 0.0819, 0.8477], ["O", 0.6863, 0.0463, 0.6239], ["Al", 0.5341, 0.1796, 0.0916], ["O", 0.0634, 0.9753, 0.7465], ["Zr", 0.7937, 0.117, 0.9384], ["O", 0.3506, 0.1979, 0.4097], ["Zr", 0.4581, 0.3852, 0.8342], ["Zr", 0.3552, 0.5842, 0.5025], ["O", 0.3342, 0.7536, 0.9943], ["O", 0.2203, 0.5489, 0.9453], ["O", 0.4844, 0.7088, 0.4412], ["O", 0.4302, 0.9299, 0.7787], ["Zr", 0.0981, 0.1236, 0.8558], ["Zr", 0.8072, 0.3364, 0.1827], ["O", 0.8561, 0.9267, 0.4582], ["O", 0.7286, 0.5515, 0.8252], ["O", 0.5914, 0.0229, 0.3615], ["Zr", 0.2957, 0.6764, 0.8255], ["O", 0.1832, 0.6269, 0.4579], ["O", 0.3121, 0.4057, 0.51], ["O", 0.9686, 0.4279, 0.2004], ["O", 0.8583, 0.9643, 0.1851], ["O", 0.9566, 0.4219, 0.4511], ["Zr", 0.3529, 0.3735, 0.3053], ["O", 0.1772, 0.1686, 0.2046], ["Zr", 0.6319, 0.2125, 0.6926], ["Zr", 0.6915, 0.4009, 0.4564], ["O", 0.3265, 0.9841, 0.2862], ["O", 0.9526, 0.6711, 0.2176], ["O", 0.5906, 0.2288, 0.4915], ["Zr", 0.6352, 0.6025, 0.9898], ["O", 0.3869, 0.9424, 0.5211], ["O", 0.449, 0.2095, 0.7122], ["Zr", 0.288, 0.2496, 0.6063], ["O", 0.1357, 0.8875, 0.1282], ["O", 0.4979, 0.2448, 0.235], ["O", 0.1672, 0.5742, 0.7105], ["O", 0.4219, 0.6203, 0.678], ["O", 0.3039, 0.3978, 0.1258], ["Zr", 0.9586, 0.3112, 0.5859], ["Zr", 0.8207, 0.7884, 0.1844], ["Zr", 0.2481, 0.9549, 0.6358], ["O", 0.9539, 0.443, 0.7256], ["O", 0.7735, 0.249, 0.3468], ["O", 0.5219, 0.5363, 0.1304], ["O", 0.7104, 0.7491, 0.3443], ["O", 0.6635, 0.7203, 0.1212], ["O", 0.2993, 0.3795, 0.761], ["O", 0.1043, 0.8762, 0.5316], ["O", 0.1839, 0.1027, 0.519], ["O", 0.6977, 0.1891, 0.0848], ["O", 0.9555, 0.6633, 0.4641], ["Zr", 0.9542, 0.8576, 0.8446], ["Zr", 0.6181, 0.9058, 0.7668], ["Al", 0.505, 0.161, 0.3727], ["Zr", 0.0453, 0.6477, 0.0364], ["O", 0.1633, 0.6042, 0.1745], ["O", 0.6025, 0.7406, 0.8507], ["O", 0.1465, 0.2852, 0.9476], ["O", 0.1011, 0.7474, 0.8865], ["O", 0.1685, 0.3896, 0.3145], ["O", 0.4628, 0.2543, 0.9644], ["Zr", 0.4047, 0.0857, 0.8756], ["Zr", 0.117, 0.3267, 0.1344], ["O", 0.429, 0.7795, 0.2128], ["O", 0.7513, 0.4524, 0.038], ["Zr", 0.3369, 0.5871, 0.1058], ["O", 0.7049, 0.2808, 0.8519], ["Zr", 0.1228, 0.4293, 0.8191], ["Zr", 0.8363, 0.4109, 0.8673], ["O", 0.9209, 0.2173, 0.8432], ["O", 0.463, 0.0342, 0.0587], ["O", 0.2428, 0.036, 0.9647], ["O", 0.1145, 0.2764, 0.6854]]}, "structure_after_r2scan": {"lattice_angstrom": [[10.888, 0.028, -0.285], [0.028, 10.982, 0.079], [-0.285, 0.079, 10.916]], "sites_fractional": [["Al", 0.0293, 0.0001, 0.4956], ["Zr", 0.5588, 0.611, 0.2776], ["O", 0.7167, 0.5742, 0.5407], ["O", 0.6615, 0.795, 0.6218], ["O", 0.9996, 0.4625, 0.9616], ["O", 0.2786, 0.1006, 0.7429], ["O", 0.0014, 0.0302, 0.9588], ["Zr", 0.3302, 0.9107, 0.1074], ["O", 0.9376, 0.2139, 0.1144], ["O", 0.8044, 0.9298, 0.868], ["Al", 0.2305, 0.0845, 0.3526], ["O", 0.5122, 0.4446, 0.3973], ["Zr", 0.8024, 0.7453, 0.5119], ["O", 0.494, 0.5625, 0.8633], ["Zr", 0.0483, 0.5482, 0.3421], ["Zr", 0.6003, 0.6245, 0.692], ["Zr", 0.0365, 0.0345, 0.1596], ["O", 0.3561, 0.5552, 0.2957], ["O", 0.2017, 0.8073, 0.7477], ["O", 0.9414, 0.1384, 0.5187], ["Zr", 0.4825, 0.8679, 0.3786], ["O", 0.7772, 0.3148, 0.6118], ["Zr", 0.7651, 0.0876, 0.4612], ["O", 0.9287, 0.7692, 0.6767], ["O", 0.712, 0.4835, 0.2863], ["Zr", 0.0912, 0.7031, 0.5993], ["O", 0.8205, 0.71, 0.0228], ["O", 0.0717, 0.0162, 0.3402], ["O", 0.5152, 0.467, 0.6383], ["O", 0.6294, 0.084, 0.8573], ["O", 0.7123, 0.0423, 0.6321], ["Al", 0.533, 0.1843, 0.0965], ["O", 0.0507, 0.9998, 0.7234], ["Zr", 0.8067, 0.095, 0.9721], ["O", 0.3545, 0.191, 0.4156], ["Zr", 0.4689, 0.3859, 0.828], ["Zr", 0.3747, 0.5623, 0.5088], ["O", 0.335, 0.7514, 0.9967], ["O", 0.2563, 0.5316, 0.9338], ["O", 0.4935, 0.6884, 0.4417], ["O", 0.4493, 0.9349, 0.7715], ["Zr", 0.1243, 0.1192, 0.8501], ["Zr", 0.7976, 0.3411, 0.1854], ["O", 0.8682, 0.9272, 0.4596], ["O", 0.7389, 0.5643, 0.8111], ["O", 0.6002, 0.0201, 0.3672], ["Zr", 0.3116, 0.6737, 0.8253], ["O", 0.1904, 0.6165, 0.4656], ["O", 0.2987, 0.3935, 0.5005], ["O", 0.9548, 0.4431, 0.1932], ["O", 0.8524, 0.969, 0.1407], ["O", 0.9602, 0.4224, 0.4493], ["Zr", 0.3442, 0.3646, 0.3041], ["O", 0.1759, 0.1687, 0.2074], ["Zr", 0.6518, 0.2048, 0.6984], ["Zr", 0.6838, 0.4031, 0.4571], ["O", 0.3477, 0.9881, 0.2895], ["O", 0.9376, 0.6881, 0.2347], ["O", 0.5988, 0.2191, 0.4991], ["Zr", 0.6464, 0.6171, 0.9872], ["O", 0.4014, 0.9224, 0.5241], ["O", 0.4662, 0.2141, 0.7096], ["Zr", 0.2923, 0.2445, 0.6054], ["O", 0.1545, 0.9034, 0.1345], ["O", 0.4919, 0.2388, 0.2385], ["O", 0.171, 0.5798, 0.7188], ["O", 0.4023, 0.6749, 0.6627], ["O", 0.2878, 0.3942, 0.1272], ["Zr", 0.9595, 0.3127, 0.5853], ["Zr", 0.7972, 0.7972, 0.1887], ["Zr", 0.2725, 0.9419, 0.6408], ["O", 0.9601, 0.4344, 0.7315], ["O", 0.7705, 0.254, 0.3515], ["O", 0.5042, 0.5443, 0.1084], ["O", 0.695, 0.7676, 0.3497], ["O", 0.6347, 0.7237, 0.1359], ["O", 0.3016, 0.3708, 0.7509], ["O", 0.1278, 0.869, 0.53], ["O", 0.1929, 0.0899, 0.5208], ["O", 0.6947, 0.1999, 0.0866], ["O", 0.9571, 0.6574, 0.4711], ["Zr", 0.9747, 0.8675, 0.8289], ["Zr", 0.6392, 0.9085, 0.766], ["Al", 0.5061, 0.1531, 0.377], ["Zr", 0.9848, 0.6227, 0.0557], ["O", 0.1398, 0.5991, 0.1681], ["O", 0.61, 0.754, 0.8534], ["O", 0.1392, 0.2754, 0.9452], ["O", 0.0505, 0.7371, 0.9354], ["O", 0.1552, 0.3873, 0.3087], ["O", 0.4588, 0.2547, 0.9638], ["Zr", 0.4265, 0.0838, 0.8748], ["Zr", 0.102, 0.3329, 0.1314], ["O", 0.4241, 0.7761, 0.224], ["O", 0.752, 0.455, 0.0295], ["Zr", 0.315, 0.5888, 0.1097], ["O", 0.6492, 0.3412, 0.8216], ["Zr", 0.1331, 0.4252, 0.8213], ["Zr", 0.827, 0.4099, 0.859], ["O", 0.8506, 0.2165, 0.8455], ["O", 0.4801, 0.0332, 0.0611], ["O", 0.2631, 0.0294, 0.9546], ["O", 0.1147, 0.2635, 0.6902]]}, "run_times": ["r²SCAN and HSE06 on the channel in our DFT code, 2 runs (3 to 12 atoms): 24 to 45 s each on 16 vCPUs (AMD EPYC, Intel Xeon).", "melt, quench and vibrations of the glass with PET-MAD, 6 runs (103 atoms): 2,084 to 2,220 s each on 4 vCPUs (AMD EPYC).", "r²SCAN relaxation of the glass in our DFT code, 6 runs (103 atoms): 127 to 911 s each on 16 vCPUs (AMD EPYC, Intel Xeon).", "levels of the glass in our DFT code, once with HSE06 and twice with dielectric-dependent PBE0, 6 runs (103 atoms): 203 to 425 s each on 16 vCPUs (AMD EPYC, Intel Xeon).", "melt and quench of the film with PET-MAD, 16 runs (130 atoms): 946 to 2,653 s each on 4 vCPUs (AMD EPYC, Intel Xeon).", "relaxation of the sheet on the film with PET-MAD and D3, 16 runs (166 atoms): 270 to 628 s each on 4 vCPUs (AMD EPYC, Intel Xeon).", "r²SCAN+rVV10 relaxation of the stack in our DFT code, 16 runs (166 atoms): 73 to 210 s each on 16 vCPUs (AMD EPYC, Intel Xeon)."]}